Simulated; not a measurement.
{"formula": "Cu4TeSe5", "space_group": "Pmmn", "property": "orbital make-up of the electronic states", "method": {"name": "r²SCAN, with Löwdin's projections of the states", "program": "our DFT code", "known_error": "In our tests on 61 crystals, our DFT code and VASP agreed within 0.05 eV on a centre and 1 point on a share nine times in ten, but another choice of orbitals often changes a share by 10 to 60% of itself, and typically moves a centre by 0.1 eV, or by 0.3 for an early metal's d and 0.7 for a metal's p."}, "notes": ["Our DFT code projects the states on free atoms' orbitals, made orthogonal by Löwdin's method, and our own script averages over energy, so counts and shares are approximate.", "A shell's centre is the mean energy of the middle 80% of its filled states, over all its element's atoms, and its marks are the means around their 10% and 90% points. Its count includes its share of the bonds, so a formally empty shell has one too.", "Energies are from the Fermi level, and states are counted down to −12 eV, or −17 for Te 5s, Te 5p and Se 4p. A shell may have gaps between its marks, so its centre is a mean and needn't be a level. Weight in a distant band can pull a mark far out, and the centre too.", "Densities of states are of both spins, and are converged to about 5%, except beside narrow peaks and in dips. Those at the Fermi level are averaged over about 0.1 eV, so beside a steep edge they take in its tail.", "The rest of the states lies in shells that aren't named, such as most elements' outer s, or in no orbital, as between the atoms. Most metals' empty p shells aren't projected on, so their neighbours' counts and shares take in part of that weight.", "These states are calculated without spin–orbit coupling, which would split Se 4p and Te 5p."], "values": {"filled_shells": {"Cu 3d": {"electrons_per_atom": 9.6, "centre_eV": -2.79, "lower_mark_eV": -4.1, "upper_mark_eV": -1.6}, "Te 5s": {"electrons_per_atom": 1.8, "centre_eV": -11.5, "lower_mark_eV": -12.0, "upper_mark_eV": -7.7}, "Te 5p": {"electrons_per_atom": 4.5, "centre_eV": -2.99, "lower_mark_eV": -5.6, "upper_mark_eV": -0.4}, "Se 4p": {"electrons_per_atom": 4.4, "centre_eV": -3.61, "lower_mark_eV": -6.2, "upper_mark_eV": -0.8}}, "states_at_the_fermi_level_per_eV_per_atom": 0.64, "mean_states_per_eV_per_atom_in_ranges_from_the_fermi_level": {"−1.5 to 0 eV": 0.61, "−0.3 to 0 eV": 0.62, "0 to 0.3 eV": 0.56, "0 to 1.5 eV": 0.27}, "shares_at_the_fermi_level_percent": {"Se 4p": 51, "Cu 3d": 27, "Te 5p": 17, "the rest": 5}, "states_at_the_fermi_level_per_eV_per_atom_of_its_element": {"Cu 3d": 0.44, "Te 5s": 0.011, "Te 5p": 1.06, "Se 4p": 0.65}}, "structure": {"origin_choice": 2, "cell": {"a": 7.708, "b": 8.28, "c": 6.568}, "sites": [["Cu", "4e", 0.25, 0.508, 0.006], ["Cu", "4f", 0.5176, 0.25, 0.5512], ["Te", "2a", 0.25, 0.25, 0.7714], ["Se", "2b", 0.25, 0.75, 0.2214], ["Se", "8g", 0.0021, 0.6061, 0.7727]], "relaxed_in": "r²SCAN", "starting_structure": "a calculated one from the Alexandria database"}, "ground_state": {"method": "r²SCAN", "program": "our DFT code", "energy_above_hull_meV_per_atom": 101, "magnetic_order": "none"}, "notes_on_the_results": {"notes": ["Within 1.5 eV of the Fermi level the density of states, per eV and atom and averaged over about 0.1 eV, is highest (0.89) at the lower end of that range. Within 1.5 eV of the Fermi level it is lowest (0.004) at +1.10 eV."]}, "run_times": {"this_property": ["Our DFT code, r²SCAN single point with density of states (20 atoms, 150 k-points, 720-point k-mesh for the density of states): 2.4 min on 16 vCPUs (Intel Xeon)."]}}